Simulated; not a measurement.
{"formula": "TaV4Sb4", "space_group": "I4/m", "property": "relaxed structure and formation energy", "method": {"name": "r²SCAN", "program": "dft", "known_error": "On magnetic metals in our tests, it missed measured formation enthalpies by 0.08 eV per atom and volumes by 2% on average. Its competing phases and elements may have used any of our builds. Put on one zero, their energies agreed within 0.13 meV per atom in nine of ten, but about one magnetic run in fifty ended in another state."}, "notes": ["A learned potential took the relaxation's first steps, and DFT finished it. No distortion of lower symmetry was looked for, except any that an order of spins or orbitals brings, so the crystal may be unstable against one.", "The values with spin–orbit coupling rest on a further run, with no atom moved and the spins started along c. All the others leave it out.", "The hull is built from a list of measured and predicted phases of these elements, in the same method. Most of those were relaxed by a learned potential and then loosely by DFT, which in a few left the potential's cell as it was.", "In our tests the cohesive energies of 22 transition metals missed by 0.4 eV per atom on average, and a compound carries its elements' errors in proportion.", "The states at the Fermi level are averaged over about 0.1 eV.", "The formation energy is relative to bcc Ta, bcc V and rhombohedral Sb.", "Our list of phases has no other structure of this formula, so none was compared.", "r²SCAN can give a metal moments that are too large, or that the real one lacks, and can choose the wrong order."], "caution": "Some of these results are doubtful; see the notes after them.", "structure": {"cell": {"a": 10.153, "c": 3.483}, "sites": [["Ta", "2a", 0, 0, 0], ["V", "8h", 0.3134, 0.3863, 0], ["Sb", "8h", 0.066, 0.2854, 0]], "relaxed_in": "r²SCAN", "before_relaxation": {"source": "a calculated one, made by putting other elements into a structure from the Materials Project or the Crystallography Open Database and relaxing it with the learned potential PET-OMat", "space_group": "I4/m", "cell": {"a": 9.969, "c": 3.453}, "sites": [["Ta", "2a", 0, 0, 0], ["V", "8h", 0.3128, 0.3777, 0], ["Sb", "8h", 0.0585, 0.2912, 0]]}}, "values": {"formation_energy_eV_per_atom": -0.225, "energy_above_hull_meV_per_atom": 37, "cohesive_energy_eV_per_atom": 4.32, "band_gap_eV": 0.0, "states_at_fermi_level_per_eV_per_atom": 0.41, "unenhanced_sommerfeld_coefficient_mJ_per_K2_per_mol_of_atoms": 0.96, "density_g_per_cm3": 8.06, "volume_Å3_per_atom": 19.95, "magnetic_order": "antiferromagnetic", "kind_of_order_is_decided_in_this_method": true, "net_moment_μB_per_formula_unit": 0.0, "formation_energy_with_spin_orbit_eV_per_atom": -0.224, "band_gap_with_spin_orbit_eV": 0.0, "states_at_fermi_level_with_spin_orbit_per_eV_per_atom": 0.41, "dimensions_of_bonding": 3, "is_polar": false, "nearest_neighbours_Å": {"V–Sb": 2.71, "Ta–V": 2.82}, "neighbours": {"Ta": "8 V at 2.82 Å, 4 Sb at 2.97 Å and 2 Ta at 3.48 Å", "V": "5 Sb (3 at 2.71 and 2 at 2.75 Å), 2 Ta at 2.82 Å and 2 V at 3.14 Å", "Sb": "5 V (3 at 2.71 and 2 at 2.75 Å) and 1 Ta at 2.97 Å"}, "shortest_distances_of_other_pairs_Å": {"Sb–Sb": 3.48}, "lowest_mixture_of_other_formulas": [{"formula": "VSb", "space_group": "Cmcm", "share_of_atoms": 0.533, "formation_energy_eV_per_atom": -0.275, "structure_is_from": "the Materials Project"}, {"formula": "V2Sb", "space_group": "I4/mmm", "share_of_atoms": 0.267, "formation_energy_eV_per_atom": -0.277, "structure_is_from": "OQMD"}, {"formula": "Ta5Sb4", "space_group": "I4/m", "share_of_atoms": 0.2, "formation_energy_eV_per_atom": -0.208, "structure_is_from": "the Materials Project"}], "energy_above_that_mixture_meV_per_atom": 37}, "notes_on_the_results": {"notes": ["In its magnetic order, a distortion strains the crystal by up to 1.3% and shifts atoms by up to 0.07 Å, which is averaged out in the structure that is given."]}, "run_times": {"relaxation_and_ground_state": ["r²SCAN single point, 4 runs (9 atoms): from 10 s (81 k-points, spin-polarised) to 26 s (324 k-points, spin-polarised, light settings) on 4 vCPUs (AMD EPYC), summing to 74 s.", "r²SCAN single point, 17 runs (spin-polarised): from 12 s (18 atoms, 162 k-points, light settings) to 66 s (18 atoms, 160 k-points, light settings) on 16 vCPUs (AMD EPYC), summing to 7.0 min.", "r²SCAN relaxation, 3 runs (9 atoms, 324 k-points, spin-polarised): from 22 s (6 steps) to 51 s (7 steps) on 16 vCPUs (AMD EPYC), summing to 95 s.", "r²SCAN single point (9 atoms, 324 k-points, spin-polarised, light settings): 18 s on 16 vCPUs (AMD EPYC).", "r²SCAN single point (9 atoms, 320 k-points, spin-polarised, light settings): 66 s on 4 vCPUs (AMD EPYC).", "r²SCAN single point with band energies (9 atoms, 540 k-points, bands at 377 k-points, spin-polarised): 46 s on 16 vCPUs (AMD EPYC).", "r²SCAN single point with density of states (9 atoms, 120 k-points, 960-point k-mesh for the density of states, spin-polarised): 32 s on 16 vCPUs (AMD EPYC).", "r²SCAN+SOC single point with density of states (9 atoms, 120 k-points, 960-point k-mesh for the density of states): 1.8 min on 16 vCPUs (AMD EPYC).", "Together these used 3.4 vCPU-hours."]}}